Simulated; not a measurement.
{"formula": "YNiRh2", "space_group": "R-3m", "property": "plasma frequency and Fermi velocity", "method": {"name": "r²SCAN", "program": "The DFT code and BoltzTraP2 26.3.1", "known_error": "In our tests on 28 metals, its plasma frequencies missed the measured ones by 13% in the median and were mostly too high, most of all in the magnets Fe and FeSn, at 1.7 and 2.6 times the measured."}, "notes": ["BoltzTraP2 interpolated the bands from 290 irreducible k-points. The sums over the Fermi surface are at 300 K, without spin–orbit coupling. The plasma frequency is Drude's, unscreened. All electrons are taken to have one mean free path λ, which isn't calculated. Correlations that make electrons heavier are left out."], "structure": {"cell": {"a": 5.231, "c": 24.488}, "sites": [["Y", "3a", 0, 0, 0], ["Y", "6c", 0, 0, 0.1403], ["Ni", "3b", 0, 0, 0.5], ["Ni", "6c", 0, 0, 0.3329], ["Rh", "18h", 0.1664, 0.8336, 0.2517]], "relaxed_in": "r²SCAN", "starting_structure": "a calculated one from the Alexandria database"}, "values": {"plasma_frequency_eV": 3.23, "rms_fermi_velocity_1e5_m_per_s": 3.3, "resistivity_times_mean_free_path_1e-16_ohm_m2": 16.3, "lowest_plasma_frequency_eV": 2.84, "highest_plasma_frequency_eV": 3.42, "resistivity_times_mean_free_path_along_best_axis_1e-16_ohm_m2": 15.4, "resistivity_times_mean_free_path_along_worst_axis_1e-16_ohm_m2": 18.5}, "ground_state": {"method": "r²SCAN", "program": "dft", "energy_above_hull_meV_per_atom": 21, "magnetic_order": "none"}, "notes_on_the_results": {"notes": ["The plasma frequency is 3.42 eV in the ab plane and 2.84 along c, with a root mean square of 3.23. On their own k-mesh, these sums have 0.59 states per eV and atom at the Fermi level.", "The resistivity times λ is 15.4 × 10⁻¹⁶ Ω m² in the ab plane and 18.5 along c, with a harmonic mean of 16.3."]}, "run_times": {"this_property": ["r²SCAN single point with band energies (12 atoms, 256 k-points, bands at 48 k-points): 27 s on 4 vCPUs (AMD EPYC).", "r²SCAN single point with band energies, 4 runs (12 atoms, 256 k-points): from 12 s (bands at 132 k-points) to 24 s (bands at 320 k-points) on 16 vCPUs (AMD EPYC), summing to 76 s.", "BoltzTraP2, band interpolation and Boltzmann transport, 3 runs (12 atoms, 10 bands): from 3 s (48 irreducible k-points) to 3 s (290 irreducible k-points) on 4 vCPUs (AMD EPYC), summing to 9 s.", "Together these used 23 vCPU-minutes."]}}